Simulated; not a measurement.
{"formula": "ScTi3Zn4", "space_group": "P4/mmm", "property": "magnetic moments under pressure", "method": {"name": "r²SCAN, from cells of slightly less and more volume with the shape and atoms relaxed, at 0 K", "program": "dft", "known_error": "In our tests of r²SCAN on three strongly magnetic metals, the net moment's fall with pressure was within 12% of the measured one in two of them, but three times too small in YFe₂, and in 29 crystals whose d ln m/d ln V was 1 or more, another meta-GGA found no magnetic order in half, and typically differed by a factor of two in the rest."}, "notes": ["The remaining notes are on the crystal's structure and ground state.", "r²SCAN can give a metal moments that are too large, or that the real one lacks, and can choose the wrong order."], "caution": "The crystal's structure or ground state is in some doubt; see the notes after the results.", "values": {"log_moment_slope_with_log_volume": 1.57, "hydrostatic_bulk_modulus_GPa": 103}, "structure": {"cell": {"a": 4.528, "c": 6.316}, "sites": [["Sc", "1a", 0, 0, 0], ["Ti", "1b", 0, 0, 0.5], ["Ti", "1c", 0.5, 0.5, 0], ["Ti", "1d", 0.5, 0.5, 0.5], ["Zn", "4i", 0, 0.5, 0.2602]], "relaxed_in": "r²SCAN", "starting_structure": "a calculated one from the Alexandria database"}, "ground_state": {"method": "r²SCAN", "program": "dft", "energy_above_hull_meV_per_atom": 37, "magnetic_order": "antiferromagnetic"}, "notes_on_the_results": {"notes": ["With 2% less and more volume (steps of 0.02 in ln V), and the shape and atoms relaxed, in the same magnetic order, the pressure changes by +2.15 and −1.97 GPa, which is a bulk modulus of 103 GPa. Each 1% of volume changes a by 0.35% and c by 0.30%.", "The integral of the spin density's size, which is 0.47 μB per atom, changes by −3.11% when squeezed and by +3.17% when stretched, so d ln m/d ln V is 1.57.", "The remaining notes are on the crystal's structure and ground state.", "In its magnetic order, a distortion strains the crystal by up to 1.6%, which is averaged out in the structure that is given."]}, "run_times": {"this_property": ["r²SCAN relaxation in a fixed cell, 8 runs (16 atoms, 320 k-points, spin-polarised): from 13 s (1 step) to 47 s (3 steps) on 16 vCPUs, summing to 4.0 min."]}}